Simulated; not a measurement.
{"property": "adsorption energy", "adsorbate": "TiI4", "adsorbate_name": "titanium tetraiodide", "adsorbate_formula": "I4Ti", "surface": "α-quartz SiO₂(0001) with 9.7 geminal silanols per nm²", "series": ["Adsorption of compounds of Ti on α-quartz SiO₂(0001) with 9.7 geminal silanols per nm², changing the ligands", "Adsorption of the compounds MI4 on α-quartz SiO₂(0001) with 9.7 geminal silanols per nm², changing the central atom M", "Adsorption of TiI4 on hydroxylated SiO₂, changing its form and face"], "definition": "The energy of the slab with one adsorbate, less those of the relaxed clean slab and the free adsorbate, so that a negative one means binding. It has no zero-point, thermal or spin–orbit term.", "method": "Plane-wave PAW DFT, with a dipole correction and Gaussian smearing of 0.01 eV, extrapolated to none. r²SCAN+rVV10 relaxed the slabs at a cutoff of 570 eV with the Γ point. rev-vdW-DF2, RPBE-D3, HSE06-D3 and ωB97M-V are self-consistent single points on those structures, at 510 eV (570 for ωB97M-V). D3 is the dftd3 library's, with zero damping for RPBE and Becke–Johnson damping for HSE06. The free adsorbate is in a box, at Γ. The DFT code's cutoffs are the middle of a smooth edge, and its single points have its search for lower electronic states. The slab's runs have no spin, and that with the adsorbate was tested for a magnetic state.", "slab": "The slab was cut from the bulk crystal, with five planes of Si. Its lowest layers are held at the bulk's places, and their cut bonds are capped with OH. Its top was annealed with the learned potential PET-MAD-S 1.6, and r²SCAN+rVV10 then chose among several forms. Its cell has 35 Si, 84 O and 28 H, and one adsorbate on one side, which is 0.70 per nm².", "search": "The learned potential PET-MAD with D3 and another learned potential proposed poses from 208 starts and 48 further moves. DFT took a few steps in 10 trials, and went on to relax 4. The search was for the whole molecule, and didn't look for its reactions, whose products may lie much lower. Starts were put in contact, so a barrier may lie between the gas and a structure here.", "known_errors": "Against 14 measured energies of small molecules on hydroxylated silica, r²SCAN+rVV10 failed our check. It missed them by 0.51 eV on average (95% of their mean), mostly binding too strongly, and changes between like cases by 0.30 eV (326%). The other methods' errors in the energies were 83% in rev-vdW-DF2, 78% in RPBE-D3, 101% in HSE06-D3 and 93% in ωB97M-V. All but one of those cases set a powder against the best site of a small patch of glass, which has deep hollows and strained Si. They leave out additions across a Si–O bond, by a rule made after the first results. On quartz, the one crystal, r²SCAN+rVV10's error was 5%. None of those adsorbates had I or Ti. In 76 adsorptions of molecules on silicon and, less often, its oxide and nitride, mostly weak ones, the mean differences from our values corrected to CCSD(T) were 8% (0.05 eV) for r²SCAN+rVV10, 10% for rev-vdW-DF2, 12% for ωB97M-V, 15% for RPBE-D3 and 17% for HSE06-D3. In 70 random cases, two searches that were at least as thorough as this one differed by over 0.05 eV in five (by up to 1.2 eV, or about 50%), and in a sixth only one of them found a minimum with the molecule whole. So a lower structure is missed in a few per cent or more. In 25 cases, 1.3 to 2 times the area moved the energy by 0.02 eV on average (1%), and 0.19 at most. In 27 cases on nine crystalline faces, a slab half as thick again moved it by 0.01 eV on average (1%) and 0.08 at most, but on rutile TiO₂(110) the thickness moved it by up to 0.3 eV (12%).", "adsorption_energy_eV": {"r²SCAN+rVV10": -0.65, "rev-vdW-DF2": -0.41, "RPBE-D3": -0.47, "HSE06-D3": -0.8, "ωB97M-V": -0.77}, "agreement": "The 5 functionals agree on the sign. They span 0.39 eV, or 60% of r²SCAN+rVV10's value.", "log10_of_the_desorption_rate_per_s": {"about": "Only an estimate, which takes the binding energy for the barrier. Its prefactor of 1e16 per second is assumed, and could be off by two or three powers of ten. Each 0.1 eV of error in the energy is about another, and r²SCAN+rVV10 mostly binds too strongly, so the true rate is probably higher, and may lie outside the range. A reaction may come first.", "150 °C": {"r²SCAN+rVV10": 8, "range_over_the_functionals": [6, 11]}, "300 °C": {"r²SCAN+rVV10": 10, "range_over_the_functionals": [9, 12]}}, "in_r²SCAN+rVV10": {"geometry": {"about": "A bond here is a distance within 0.4 Å of the sum of two covalent radii, or 0.3 Å with H.", "binding": "Its Ti is bonded to 1 O of the surface. It accepts 1 hydrogen bond.", "bonds_to_the_surface": {"adsorbate Ti (which had bonds to 4 I) to surface O (which had bonds to 1 H and 1 Si)": {"ang": [2.35], "bond_index_ICOBI": [0.2]}}, "hydrogen_bonds_ang": [{"surface O–H···I": 2.75}], "height_of_its_lowest_I_over_the_outermost_O_ang": 2.29, "its_most_changed_bonds_free_and_adsorbed_ang": {"I–Ti": [[2.542, 2.606], [2.542, 2.596], [2.542, 2.591], [2.542, 2.571]]}, "largest_move_in_the_slab_but_for_H_ang": {"O": 0.38}, "shortest_distance_to_its_periodic_images_ang": 8.7}, "parts_of_the_energy_eV": {"straining_the_slab": 0.21, "straining_the_adsorbate": 0.43, "joining_the_two_in_those_shapes": -1.29}, "rVV10's_term_within_the_whole_eV": -0.53, "bader_charges_e": {"net_on_the_adsorbate's_atoms": 0.07, "at_its_closest_bonds_before_and_after": {"adsorbate Ti (which had bonds to 4 I)": [1.68, 1.75], "surface O (which had bonds to 1 H and 1 Si)": [-1.47, -1.49]}}, "dipole_of_the_free_adsorbate_debye": 0.01, "shift_of_the_vacuum_level_on_adsorption_eV": 0.22, "vibrations": {"about": "Harmonic and unscaled. The slab is fixed but for atoms bonded to the adsorbate (unless 6.5 or more times as heavy as their partner), so some modes are partly the slab's. The zero-point change is with all of it fixed. The adsorbed list has only modes with over 12% of their kinetic energy on the adsorbate, so it may lack the Ti–O stretching against the surface, in which mostly the slab's lighter atom moves. Modes against the surface are rough, and those under 100 cm⁻¹ aren't listed.", "free_per_cm": [330, 329, 329, 162], "adsorbed_per_cm": [319, 304, 290, 277, 152], "change_of_zero_point_energy_on_adsorption_eV": 0.01}, "other_relaxed_structures": [{"binding": "No atom of it is within bonding distance of the surface, and it has no ordinary hydrogen bond.", "energy_from_the_same_zero_eV": -0.61}], "structure": {"about": "In Å, from the slab's nearest atom, with z along the outward normal.", "cell_ang": [[12.878, 0.0, 0.0], [-6.439, 11.153, 0.0], [0.0, 0.0, 30.0]], "adsorbate": ["Ti 0.07 0.04 2.35", "I 0.13 0.09 4.92", "I 2.57 0.63 1.98", "I -1.61 2.01 2.06", "I -0.85 -2.37 2.13"], "nearest_atoms_of_the_slab": ["O 0.00 0.00 0.00", "H 0.25 2.39 0.08", "H -0.95 -0.05 -0.23", "H 3.74 -1.49 -0.16", "H 1.36 -2.78 -0.31", "H 5.01 0.48 -0.28", "H 0.05 -4.69 -0.17", "H 2.81 3.29 -0.13", "O 4.69 -1.29 -0.18", "O 0.77 2.96 -0.51", "O 1.01 -4.52 -0.17", "H -3.27 -1.14 -0.33", "O 2.16 0.32 -1.66", "O -3.64 -2.89 -0.20", "H -1.83 4.92 -0.20", "O -4.53 1.85 -0.19", "O -2.85 -0.29 -0.57", "Si 0.98 -0.67 -1.17", "O 1.79 -1.94 -0.60", "O 3.76 3.50 -0.16", "O 5.41 1.34 -0.47", "O -2.36 1.90 -1.70", "H -4.19 3.63 -0.30", "O -0.88 5.11 -0.19"]}}, "orbital_levels_from_the_vacuum_eV": {"about": "A thin slab's edges differ from a thick crystal's, and may be those of either face. An empty level within 1.2 eV of the vacuum is left out.", "r²SCAN+rVV10": {"clean_slab_over_the_whole_zone": {"highest_filled": -8.37, "lowest_empty": -1.91}, "free_adsorbate": {"highest_filled": -7.0, "lowest_empty": -4.37}, "with_the_adsorbate_on_the_mesh": {"highest_filled": -6.77, "lowest_empty": -4.71, "shares_of_those_on_the_adsorbate": [0.95, 0.97]}}, "HSE06": {"clean_slab_over_the_whole_zone": {"highest_filled": -9.29, "lowest_empty": -1.64}, "free_adsorbate": {"highest_filled": -7.4, "lowest_empty": -4.02}, "with_the_adsorbate_on_the_mesh": {"highest_filled": -7.15, "lowest_empty": -4.31, "shares_of_those_on_the_adsorbate": [0.95, 0.97]}}}, "runs_below": "They are those on the slab with its adsorbate, and any that ran out of memory. The references' had like inputs, and are left out with their warnings. The first steps were stopped after six on purpose, which the DFT code can call a failure.", "run_times": ["relaxations with a learned potential, and not DFT (152 atoms): 40 s on one shared H100.", "search for poses with the learned potential PET-MAD-S 1.6.0 and D3 (152 atoms): 1,094 s on 16 vCPUs (Intel Xeon).", "r²SCAN+rVV10 first steps from several poses in the DFT code, 3 runs (152 atoms): 252 to 478 s each on 8 vCPUs (AMD EPYC, Intel Xeon).", "r²SCAN+rVV10 forces at displaced structures, for vibrations, in the DFT code (152 atoms): 891 s on 8 vCPUs (AMD EPYC).", "r²SCAN+rVV10 single point, 2 runs (152 atoms): 177 to 236 s each on 8 vCPUs (AMD EPYC).", "rev-vdW-DF2 and RPBE single points (152 atoms): 48 s on 8 vCPUs (AMD EPYC).", "HSE06 single point (152 atoms): 986 s on 8 vCPUs (Intel Xeon).", "run in the DFT code that needed more memory: 824 s on 8 vCPUs (Intel Xeon).", "ωB97M-V single point (152 atoms): 1,098 s on 16 vCPUs (Intel Xeon)."]}